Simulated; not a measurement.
{"formula": "RhIr", "space_group": "C2/m", "property": "orbital make-up of the electronic states", "method": {"name": "r²SCAN, with Löwdin's projections of the states", "program": "our DFT code", "known_error": "In our tests on 61 crystals, our DFT code and VASP agreed within 0.05 eV on a centre and 1 point on a share nine times in ten, but another choice of orbitals often changes a share by 10 to 60% of itself, and typically moves a centre by 0.1 eV, or by 0.3 for an early metal's d and 0.7 for a metal's p."}, "notes": ["Our DFT code projects the states on free atoms' orbitals, made orthogonal by Löwdin's method, and our own script averages over energy, so counts and shares are approximate.", "A shell's centre is the mean energy of the middle 80% of its filled states, over all its element's atoms, and its marks are the means around their 10% and 90% points. Its count includes its share of the bonds, so a formally empty shell has one too.", "Energies are from the Fermi level, and states are counted down to −12 eV. A shell may have gaps between its marks, so its centre is a mean and needn't be a level. Weight in a distant band can pull a mark far out, and the centre too.", "Densities of states are of both spins, and are converged to about 5%, except beside narrow peaks and in dips. Those at the Fermi level are averaged over about 0.1 eV, so beside a steep edge they take in its tail.", "The rest of the states lies in shells that aren't named, such as most elements' outer s, or in no orbital, as between the atoms. Most metals' empty p shells aren't projected on, so their neighbours' counts and shares take in part of that weight.", "These states are calculated without spin–orbit coupling, which would split Ir 5d."], "structure": {"cell": {"a": 8.963, "b": 2.702, "c": 4.678, "beta": 99.98}, "sites": [["Rh", "4i", 0.1235, 0, 0.3745], ["Ir", "4i", 0.3734, 0, 0.1217]], "relaxed_in": "r²SCAN", "starting_structure": "a calculated one from the Open Quantum Materials Database"}, "values": {"filled_shells": {"Rh 4d": {"electrons_per_atom": 8.1, "centre_eV": -3.26, "lower_mark_eV": -6.1, "upper_mark_eV": -0.8}, "Ir 5d": {"electrons_per_atom": 7.8, "centre_eV": -3.83, "lower_mark_eV": -6.5, "upper_mark_eV": -0.9}}, "states_at_the_fermi_level_per_eV_per_atom": 0.94, "mean_states_per_eV_per_atom_in_ranges_from_the_fermi_level": {"−1.5 to 0 eV": 1.08, "−0.3 to 0 eV": 1.0, "0 to 0.3 eV": 1.01, "0 to 1.5 eV": 1.08}, "shares_at_the_fermi_level_percent": {"Rh 4d": 53, "Ir 5d": 42, "the rest": 5}, "states_at_the_fermi_level_per_eV_per_atom_of_its_element": {"Rh 4d": 1.0, "Ir 5d": 0.78}}, "ground_state": {"method": "r²SCAN", "program": "our DFT code", "energy_above_hull_meV_per_atom": 0, "magnetic_order": "none"}, "notes_on_the_results": {"notes": ["Within 1.5 eV of the Fermi level the density of states, per eV and atom and averaged over about 0.1 eV, is highest (1.63) at +0.65 eV. Within 1.5 eV of the Fermi level it is lowest (0.26) at the upper end of that range."]}, "run_times": {"this_property": ["Our DFT code, r²SCAN single point with density of states (4 atoms, 1,568 k-points, 8,750-point k-mesh for the density of states): 25 s on 16 vCPUs (AMD EPYC)."]}}